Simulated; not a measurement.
{"formula": "YZnAsO", "space_group": "P4/nmm", "property": "point defect", "of": {"defect": "Mg on Y's site"}, "method": {"name": "r²SCAN supercell at one k-point, searched from several starting structures in PBEsol, relaxed in VASP, given its energies by single points in our DFT code, corrected for its size, and set against HSE06's band edges", "program": "VASP 6.6.1 for the supercells' structures, with our DFT code for their energies, our DFT code for the band edges and the permittivity, and pydefect 0.10.1 for the correction", "known_error": "Twenty-four acceptors' levels were 0.26 eV from measured ones on average, and mostly too deep; formation energies were 0.5 eV off for Schottky and Frenkel pairs, nearly all in halides, and a like calculation of neutral oxygen vacancies was 0.8 eV off. All those tests but the oxygen vacancies' had VASP's energies for the supercells, and not our DFT code's. The cells weren't relaxed again in our DFT code, which would usually change the energies only slightly."}, "notes": ["Charges from +1 to −1 were calculated, in a supercell of 64 atoms whose images lie 11.1 Å apart. There, at one mean-value k-point, away from Γ, VASP relaxed seven defect structures with PBEsol, and then, with r²SCAN, the best at each charge that the defect held. A relaxation stops, often at its first step in the second functional, once it is predicted to gain under 4 meV more in the first or 8 meV in the second, and that gain is counted. One that runs out of steps may have up to 50 meV left. The size correction (after Kumagai and Oba) uses a static permittivity of 18 to 29 by axis.", "Aligned by the mean electrostatic potential, HSE06's valence-band top lies 0.22 eV below r²SCAN's, and its conduction-band bottom 0.03 eV below r²SCAN's, whose gap is 1.60 eV with the supercell's settings. Unless it is said below, a deep level stays put while those edges move, so its depth changes by that edge's shift.", "Only the nearest neighbours are listed, so longer bonds may be left out.", "The remaining notes are on the crystal's structure and ground state.", "The gap in r²SCAN is typically 20 to 30% too narrow, by our tests."], "values": {"host_band_gap_eV": 1.79, "stable_charges": [0, -1], "transition_levels": [{"charges": "0/-1", "above_valence_band_eV": 0.01, "below_conduction_band_eV": 1.79, "kind": "shallow acceptor"}], "formation_energy_with_fermi_level_at_valence_band_top_eV": {"0": 1.51, "-1": 1.52}, "formation_energy_with_fermi_level_in_mid_gap_eV": 0.62, "growth_for_these_energies": {"favours_the_defect": "most", "chemical_potentials_from_elements_at_0_K_eV": {"Mg": -1.67, "Y": -3.43}, "in_equilibrium_with": ["solid Zn₃As₂ from the Materials Project", "solid ZnAs₂ from the Materials Project", "solid MgO from the Materials Project"]}}, "structure": {"origin_choice": 2, "cell": {"a": 3.938, "c": 8.88}, "sites": [["Y", "2c", 0.25, 0.25, 0.3783], ["Zn", "2a", 0.75, 0.25, 0], ["As", "2c", 0.25, 0.25, 0.8197], ["O", "2b", 0.75, 0.25, 0.5]], "relaxed_in": "r²SCAN", "starting_structure": "a calculated one from the Materials Project"}, "ground_state": {"method": "r²SCAN", "program": "our DFT code", "energy_above_hull_meV_per_atom": 0, "magnetic_order": "none"}, "notes_on_the_results": {"notes": ["The formation energies and levels are from single points in our DFT code with r²SCAN, at the same k-point, on the structures that VASP relaxed: the perfect cell's and the defect's at a charge of −1. The elements' energies are our DFT code's too, as the chemical potentials are. The structures, the spins, the orbitals that decide which states count and the band masses are VASP's. So are r²SCAN's own gap and band edges above.", "The level (0/−1) is shallow: no deeper state of its hole was found by a search that began in PBEsol, and a hydrogen-like model with a calculated band mass of 0.39 free-electron masses binds it by under 0.01 eV.", "At a charge of −1, it has 4 O at 2.04 Å, where Y had 4 O at 2.25 Å, and lies 0.6 Å off the site.", "O₂ is taken as no richer than at 1000 K and 1 bar, and all else is at 0 K. With the Fermi level less than 0.28 eV below the conduction-band bottom its energy is below zero, so it would form until it had pushed the Fermi level back."]}, "run_times": {"this_property": ["Our DFT code, r²SCAN single point, 3 runs: from 6 s (8 atoms, 64 k-points) to 41 s (64 atoms, 1 k-point, charged cell) on 4 vCPUs, summing to 86 s.", "Our DFT code, HSE06 single point with band energies (8 atoms, 64 k-points, bands at 1 k-point): 26 s on 16 vCPUs (AMD EPYC).", "Our DFT code, r²SCAN single point with band energies (8 atoms, 128 k-points, bands at 4 k-points): 5 s on 4 vCPUs (AMD EPYC).", "Our DFT code, r²SCAN DFPT Γ-point phonons, permittivity and Born charges with their ground state (8 atoms, 100 k-points, 500-point k-mesh for the density and further k-points of its own for the field's response): 59 s on 16 vCPUs (AMD EPYC).", "pydefect, finite-size charge corrections, 6 runs: 2 to 3 s each on 4 vCPUs, summing to 16 s.", "Its runs, timed or not, include those on the perfect crystal, and any on an element, but not those behind its hull of competing phases."]}}